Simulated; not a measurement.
{"property": "hyperfine couplings of a paramagnetic defect, as ESR and ENDOR would see them", "host": "zinc-blende InP", "formula": "InP", "defect": "N on a site of P next to P on a site of In", "symbol": "N_P–P_In", "charge": 1, "spin_S": "1/2", "method": "Every coupling is calculated by DFT, and not measured, in the plane-wave PAW program VASP 6.6.1 (a patched build), with the tensors as in Szász, Hornos, Marsman and Gali (Phys. Rev. B 88, 075202). Each is under its method's name: the screened hybrid HSE06; DD-PBE0, an unscreened hybrid with a share of 1/ε∞ = 0.103 of exact exchange (with ε∞ from r²SCAN in our DFT code); the meta-GGA r²SCAN; or the GGA PBEsol. With less exact exchange a trapped carrier tends to spread further. The cell has 216 sites, on r²SCAN's lattice from our DFT code, with one mean-value k-point, a cutoff of 400 eV and the PAW files In, N and P_GW. The starting structure and the spin came from an earlier search over sites, shapes and spins, in r²SCAN and HSE06 in our DFT code. HSE06 relaxed it at that spin, aiming at forces under 0.05 eV/Å. Each method was then made self-consistent at that one structure and spin, from HSE06's orbitals. To show the one k-point's error, which is probably smaller in the hybrids, PBEsol was also run on a 2×2×2 Monkhorst–Pack mesh. The contact term includes VASP's perturbative term for the core's polarisation at N, which VASP finds with a GGA's potential in every method. It leaves out the frozen core's polarisation at In and P. No quadrupole coupling is given for In, as the field gradient there depends too much on the PAW file or on spin–orbit coupling. The calculation is scalar-relativistic, with no spin–orbit coupling, and so has no g shift and no orbital term. It has no vibrations either. Nuclear spins, moments and abundances are from EasySpin's table, after Stone (IAEA INDC(NDS)-0658 and 0650).", "lab_check": "For nuclei other than transition-metal guests' own, the method passed its check against 73 measured couplings of 45 centres: HSE06's median error in a coupling's size was 7%, with 65 within 30%. DD-PBE0's was 7%, r²SCAN's 10% and PBEsol's 19%. HSE06's median error in 16 measured quadrupole couplings' sizes was 8%, and 58 of 71 centres had the point group of their source's model. Signs weren't checked, and many of the measured values were read from abstracts or from others' tables. Another 8 measured centres have no finished calculation.", "known_error": "In tests in HSE06 on a few centres, the largest coupling of the atom with the most spin changed by up to 7% in a cell twice as large (5 centres, in SiC, AlN, Si₃N₄ and HfO₂), by up to 3% with a higher cutoff and finer grids (9 centres), and by under 1% when relaxed further (10). In the first two of those tests, weaker couplings changed by up to 11% and 6%. All of those were at the Γ point. For five more centres in smaller cells of InGaZnO₄, In₂O₃ and ZnO, three of them at a mean-value point, the higher cutoff and finer grids changed none by over 4%. In narrower gaps the spin reaches further, and the errors are larger: for Se⁺ in Si, in PBEsol, 512 sites on a mesh changed the nearest Si's coupling by about 20%, and a weaker one by over a factor of two. Each PAW file was tested on a few small radicals or free ions, against all-electron X2C in PySCF in the same functional, with the coupling's operator by our own code. Each isotope below has VASP's error in a for the worst test with s-like spin, and for the worst with pure p or d spin, whose a comes from polarisation alone, where there was such a test. Those errors are percentages of the all-electron HSE06 value, and a positive one lies on the side away from zero. With p or d spin, much of r²SCAN's and PBEsol's difference from HSE06 in a is this error in the core's treatment, so b and the atoms' spins compare the functionals more fairly. The field gradients weren't tested in that way. Quadrupole couplings of B, Zn, Ga, Ge and In may be somewhat off. Searching 61 defects again, with three times the random moves, found a lower state at 7 of their 183 stable charges (4%).", "definitions": "Couplings are for H = S·A·I, with the state's whole spin S, and include the sign of the isotope's magnetic moment. The isotropic part a is the contact term. The axial part b is half of the dipolar principal value of largest size, so an axial tensor has a + 2b along its axis and a − b across it. At g = 2, 28.0 MHz splits a line by 1 mT. Vzz is the electric field gradient's principal value of largest size, and η is |Vxx − Vyy|/|Vzz|. In the methods other than HSE06, b and Vzz are from the principal values whose axes lie nearest to HSE06's. An atom's spin is the net spin, in electrons, of all the space that is nearer to it than to any other atom, so a vacancy's is shared among its neighbours. The parts by angular momentum are those within its PAW sphere, which misses much of a diffuse orbital and can take in some of a neighbour's. Places are in Å from the defect's middle. They and the axes are in the Cartesian frame of the primitive cell below. A small v is a vacancy.", "notes": ["In the search this charge was never the lowest, at any Fermi level in the gap, so it would be seen only out of equilibrium, as after light or irradiation."], "structure_in_HSE06": {"in_words": "One P lies on a 4-fold site of In, with 3 P at 2.26 Å. One N lies 0.61 Å from a 4-fold site of P, with 3 In at 2.21 Å. Those two atoms are 3.23 Å apart.", "atoms_as_element_x_y_z_spin": ["P 0.93 0.93 -0.93 0.04", "N -0.93 -0.93 0.93 0.87", "In 0.69 -2.00 2.00 -0.01", "In -2.00 -2.00 -0.69 -0.01", "In -2.00 0.69 2.00 -0.01", "P 2.27 2.27 0.31 0.01", "P 2.27 -0.31 -2.27 0.01", "P -0.31 2.27 -2.27 0.01"]}, "spin_on_all_atoms_by_element": {"HSE06": {"In": -0.03, "N": 0.87, "P": 0.15}, "DD-PBE0": {"In": -0.01, "N": 0.79, "P": 0.22}, "r²SCAN": {"In": -0.02, "N": 0.83, "P": 0.19}, "PBEsol": {"In": 0.02, "N": 0.66, "P": 0.32}, "PBEsol on the mesh": {"In": 0.02, "N": 0.66, "P": 0.32}}, "isotopes": {"³¹P": {"I": "1/2", "γ/2π_MHz/T": 17.251, "natural_abundance_percent": 100.0, "tests_on_radicals": {"with s-like spin": {"all_electron_a_in_HSE06_MHz": 1159, "VASP's_error_percent": {"HSE06": 2, "r²SCAN": -4, "PBEsol": 3}}, "with pure p spin": {"all_electron_a_in_HSE06_MHz": 131, "VASP's_error_percent": {"HSE06": 14, "r²SCAN": -21, "PBEsol": 31}}, "VASP's_error_in_b_in_HSE06_percent": -1}}, "¹⁴N": {"I": "1", "γ/2π_MHz/T": 3.078, "Q_barn": 0.02044, "natural_abundance_percent": 99.632, "tests_on_radicals": {"with s-like spin": {"all_electron_a_in_HSE06_MHz": 127, "VASP's_error_percent": {"HSE06": 2, "r²SCAN": 13, "PBEsol": 5}}, "with pure p spin": {"all_electron_a_in_HSE06_MHz": 26.2, "VASP's_error_percent": {"HSE06": 6, "r²SCAN": 67, "PBEsol": 22}}, "VASP's_error_in_b_in_HSE06_percent": 3}}, "¹¹⁵In": {"I": "9/2", "γ/2π_MHz/T": 9.386, "Q_barn": 0.77, "natural_abundance_percent": 95.71, "tests_on_radicals": {"with s-like spin": {"all_electron_a_in_HSE06_MHz": 3007, "VASP's_error_percent": {"HSE06": -1, "r²SCAN": 1, "PBEsol": 4}}, "with pure p spin": {"all_electron_a_in_HSE06_MHz": -489, "VASP's_error_percent": {"HSE06": 8, "r²SCAN": 53, "PBEsol": 2}}, "VASP's_error_in_b_in_HSE06_percent": 2}}}, "about_the_shells": "No symmetry was imposed on the runs. The approximate point group has those of the crystal's operations that keep the nearby atoms within 0.07 Å (0.2 Å in a flexible network, if its bonds match), and the main spins and their couplings within 15%, in HSE06 or on a mesh if one was run. Spins and tensors are averaged over it, since the supercell and its k-point often have less symmetry than the defect. Where they split like nuclei by more than that, the group found is too low. A shell is the nuclei of one element that lie about as far from the defect's middle and whose principal values match within about 5% of the largest, by symmetry or by chance. Its values are their mean, and its place, neighbours and axis are those of one of them. Only the defect's own atoms, those with the most spin and the most strongly coupled are given, and none that lies nearly as close to the defect's image in the next cell. The values are for one frozen structure, whose spin can be gathered on fewer atoms than ESR finds. A real centre that hops or tunnels between like distortions shows their average, and one on another of the host's sites may differ.", "approximate_point_group": "C3v", "shells": [{"nucleus": "³¹P", "count": 1, "role": "the defect's own", "place_Å": "0.93 0.93 -0.93", "from_the_nearest_atom_with_the_most_spin_Å": 3.23, "neighbours": "3 P at 2.26 Å", "spin_on_each_atom": {"HSE06": 0.043, "DD-PBE0": 0.059, "r²SCAN": 0.053, "PBEsol": 0.079, "PBEsol on the mesh": 0.08}, "spin_in_its_sphere_in_HSE06": {"s": 0.017, "p": 0.023}, "isotropic_a_MHz": {"HSE06": 372, "DD-PBE0": 427, "r²SCAN": 437, "PBEsol": 504, "PBEsol on the mesh": 503}, "axial_b_MHz": {"HSE06": 16.2, "DD-PBE0": 21.0, "r²SCAN": 18.9, "PBEsol": 26.4, "PBEsol on the mesh": 27.2}, "principal_values_in_HSE06_MHz": [404, 355, 355], "axis_of_b_in_HSE06": "-0.58 -0.58 0.58"}, {"nucleus": "¹⁴N", "count": 1, "role": "the defect's own and the one with the most spin in HSE06", "place_Å": "-0.93 -0.93 0.93", "neighbours": "3 In at 2.21 Å", "spin_on_each_atom": {"HSE06": 0.874, "DD-PBE0": 0.792, "r²SCAN": 0.832, "PBEsol": 0.664, "PBEsol on the mesh": 0.662}, "spin_in_its_sphere_in_HSE06": {"s": 0.024, "p": 0.561}, "isotropic_a_MHz": {"HSE06": 36.3, "DD-PBE0": 27.9, "r²SCAN": 59.4, "PBEsol": 23.7, "PBEsol on the mesh": 23.4}, "core's_part_of_a_in_HSE06_MHz": -41.6, "axial_b_MHz": {"HSE06": 37.8, "DD-PBE0": 35.0, "r²SCAN": 36.8, "PBEsol": 28.5, "PBEsol on the mesh": 28.4}, "principal_values_in_HSE06_MHz": [112, -1.53, -1.53], "axis_of_b_in_HSE06": "-0.58 -0.58 0.58", "quadrupole_coupling_eQVzz/h_MHz": {"HSE06": 2.82, "DD-PBE0": 2.3, "r²SCAN": 2.56, "PBEsol": 1.24, "PBEsol on the mesh": 1.22}, "η_in_HSE06": 0.0}, {"nucleus": "¹¹⁵In", "count": 3, "place_Å": "-2.00 -2.00 -0.69", "from_the_nearest_atom_with_the_most_spin_Å": 2.21, "neighbours": "1 N at 2.21 Å and 3 P at 2.56 to 2.58 Å", "spin_on_each_atom": {"HSE06": -0.015, "DD-PBE0": -0.012, "r²SCAN": -0.014, "PBEsol": -0.009, "PBEsol on the mesh": -0.009}, "spin_in_its_sphere_in_HSE06": {"s": -0.008, "p": -0.02, "d": 0.009}, "isotropic_a_MHz": {"HSE06": -165, "DD-PBE0": -144, "r²SCAN": -148, "PBEsol": -133, "PBEsol on the mesh": -131}, "axial_b_MHz": {"HSE06": -4.22, "DD-PBE0": -2.79, "r²SCAN": -4.6, "PBEsol": -2.22, "PBEsol on the mesh": -2.27}, "principal_values_in_HSE06_MHz": [-174, -164, -159], "axis_of_b_in_HSE06": "0.57 0.57 0.60"}, {"nucleus": "³¹P", "count": 3, "place_Å": "-0.63 -3.55 3.55", "from_the_nearest_atom_with_the_most_spin_Å": 3.71, "neighbours": "4 In at 2.55 to 2.56 Å", "spin_on_each_atom": {"HSE06": 0.022, "DD-PBE0": 0.026, "r²SCAN": 0.024, "PBEsol": 0.028, "PBEsol on the mesh": 0.027}, "spin_in_its_sphere_in_HSE06": {"s": 0.001, "p": 0.013}, "isotropic_a_MHz": {"HSE06": 9.97, "DD-PBE0": 6.53, "r²SCAN": 12.5, "PBEsol": 6.29, "PBEsol on the mesh": 5.02}, "axial_b_MHz": {"HSE06": 9.15, "DD-PBE0": 10.4, "r²SCAN": 9.6, "PBEsol": 10.7, "PBEsol on the mesh": 10.7}, "principal_values_in_HSE06_MHz": [28.3, 0.88, 0.76], "axis_of_b_in_HSE06": "-0.27 -0.68 0.68"}, {"nucleus": "¹¹⁵In", "count": 3, "place_Å": "3.87 3.87 -0.99", "from_the_nearest_atom_with_the_most_spin_Å": 7.05, "neighbours": "4 P at 2.54 to 2.61 Å", "spin_on_each_atom": {"HSE06": 0.003, "DD-PBE0": 0.004, "r²SCAN": 0.004, "PBEsol": 0.006, "PBEsol on the mesh": 0.006}, "spin_in_its_sphere_in_HSE06": {"p": 0.002}, "isotropic_a_MHz": {"HSE06": 15.5, "DD-PBE0": 16.8, "r²SCAN": 18.7, "PBEsol": 17.2, "PBEsol on the mesh": 14.6}, "axial_b_MHz": {"HSE06": 1.63, "DD-PBE0": 2.39, "r²SCAN": 2.14, "PBEsol": 3.61, "PBEsol on the mesh": 3.64}, "principal_values_in_HSE06_MHz": [18.7, 14.0, 13.7], "axis_of_b_in_HSE06": "-0.52 -0.52 0.67"}, {"nucleus": "³¹P", "count": 3, "place_Å": "-0.31 2.27 -2.27", "from_the_nearest_atom_with_the_most_spin_Å": 4.57, "neighbours": "1 P at 2.26 Å and 3 In at 2.61 to 2.65 Å", "spin_on_each_atom": {"HSE06": 0.009, "DD-PBE0": 0.014, "r²SCAN": 0.012, "PBEsol": 0.022, "PBEsol on the mesh": 0.022}, "spin_in_its_sphere_in_HSE06": {"p": 0.004}, "isotropic_a_MHz": {"HSE06": 5.28, "DD-PBE0": 6.59, "r²SCAN": 9.08, "PBEsol": 10.6, "PBEsol on the mesh": 10.0}, "axial_b_MHz": {"HSE06": 3.62, "DD-PBE0": 5.16, "r²SCAN": 4.57, "PBEsol": 7.73, "PBEsol on the mesh": 7.84}, "principal_values_in_HSE06_MHz": [12.5, 2.42, 0.9], "axis_of_b_in_HSE06": "0.26 -0.68 0.68"}, {"nucleus": "¹¹⁵In", "count": 3, "place_Å": "-5.05 -2.09 2.09", "from_the_nearest_atom_with_the_most_spin_Å": 4.43, "neighbours": "4 P at 2.55 to 2.56 Å", "spin_on_each_atom": {"HSE06": -0.001, "DD-PBE0": -0.001, "r²SCAN": -0.001, "PBEsol": -0.001, "PBEsol on the mesh": -0.001}, "spin_in_its_sphere_in_HSE06": {"p": -0.001}, "isotropic_a_MHz": {"HSE06": -7.48, "DD-PBE0": -8.24, "r²SCAN": -8.51, "PBEsol": -8.7, "PBEsol on the mesh": -8.34}, "axial_b_MHz": {"HSE06": -0.28, "DD-PBE0": -0.27, "r²SCAN": -0.39, "PBEsol": -0.27, "PBEsol on the mesh": -0.27}, "principal_values_in_HSE06_MHz": [-8.03, -7.42, -6.97], "axis_of_b_in_HSE06": "0.00 0.71 0.71"}], "agreement_between_methods": {"about": "Each is against HSE06. The overlap is 1 − Σ|s − s′|/Σ(|s| + |s′|) over all atoms, and is 1 where their spins are the same. The counts and the mean are over the shells above that have a principal value of 5 MHz or more in HSE06, and the mean is of the changes' sizes, in the principal value whose axis lies nearest to that of HSE06's largest.", "DD-PBE0": {"overlap_of_the_atoms'_spins": 0.93, "shells_with_the_same_sign_of_a": "7 of 7", "same_strongest_shell": true, "mean_change_in_the_largest_principal_value_percent": 15}, "r²SCAN": {"overlap_of_the_atoms'_spins": 0.96, "shells_with_the_same_sign_of_a": "7 of 7", "same_strongest_shell": true, "mean_change_in_the_largest_principal_value_percent": 20}, "PBEsol": {"overlap_of_the_atoms'_spins": 0.81, "shells_with_the_same_sign_of_a": "7 of 7", "same_strongest_shell": true, "mean_change_in_the_largest_principal_value_percent": 35}}, "host_crystal": {"space_group": "F-43m", "primitive_cell_Å": ["2.9534 -2.9534 0.0000", "-2.9534 0.0000 -2.9533", "2.9534 2.9534 0.0000"], "supercell_matrix": [[-3, -6, -3], [-3, 0, 3], [-3, 0, -3]], "nearest_image_Å": 17.7}, "run_times": ["a rough start in PBEsol or PBEsol+U, an HSE06 relaxation, and the couplings in HSE06 and then in the three other methods, and in PBEsol on a mesh, in VASP (216 atoms): 14,956 s on 32 vCPUs (AMD EPYC)."]}